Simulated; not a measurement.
{"formula": "HfVW", "space_group": "Imma", "property": "magnetic ground state among collinear orders", "method": {"name": "r²SCAN", "program": "dft", "known_error": "On metals of V to Ni other than oxides and halides in our tests, it told rightly whether a magnet has a net moment or is an antiferromagnet in 82 of 96, made strong magnets' net moments 14% too large on average, and gave moments to 13 of 22 that have no magnetic order. Its competing phases and elements may have used any of our builds. Put on one zero, their energies agreed within 0.13 meV per atom in nine of ten, but about one magnetic run in fifty ended in another state."}, "notes": ["The values leave out spin–orbit coupling."], "values": {"magnetic_order": "none", "kind_of_order_is_decided_in_this_method": true, "net_moment_μB_per_formula_unit": 0.0}, "structure": {"cell": {"a": 5.261, "b": 5.273, "c": 7.393}, "sites": [["Hf", "4e", 0, 0.25, 0.6252], ["V", "4a", 0, 0, 0], ["W", "4c", 0.25, 0.25, 0.25]], "relaxed_in": "r²SCAN", "starting_structure": "a calculated one, made by putting other elements into a structure from the Materials Project or the Crystallography Open Database and relaxing it with the learned potential PET-OMat"}, "ground_state": {"method": "r²SCAN", "program": "dft", "energy_above_hull_meV_per_atom": 1}, "notes_on_the_results": {"notes": ["No lower state came from starting with parallel or opposed spins."]}}